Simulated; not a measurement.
{"what": "The passage of one V atom through monolayer GaSe with one Se vacancy in the upper face.", "series": ["Metals through monolayer GaSe with one Se vacancy in the upper face (the metal changes)", "V through openings in monolayer GaSe (the opening changes)", "V through sheets with one chalcogen vacancy in the upper face (the sheet changes)"], "method": "Plane-wave PAW DFT in our DFT code, with a smooth cutoff about 450 eV, Gaussian smearing of 0.01 eV, a dipole correction and a search for lower electronic states at each minimum and top. Structures, and every value that names no other method, are from r²SCAN+rVV10 on Γ alone, at its own lattice constant. The values of HSE06+rVV10, rev-vdW-DF2, RPBE are single points at those structures, and not their own minima or saddles. HSE06's rVV10 has our DFT code's own fitted damping. RPBE has no dispersion. Each value under energies includes the change that r²SCAN+rVV10 gave on a Γ-centred 3×3 k-mesh. The periodic cell is neutral, with one guest, and the sheet free-standing, with no substrate, metal film or field. Energies are static, with no zero-point or thermal terms, and with collinear spin and no spin–orbit coupling.", "search": "The learned potential PET-MAD-S 1.6 proposed the structures: it dropped the atom on up to ten spots of each face (or of one, where they're alike) and put it at 16 random places in the sheet, all within 2.8 Å of the defect's middle, and relaxed 7 ways through, of which 3 had their minima relaxed in DFT. The minima and tops given here were then relaxed in r²SCAN+rVV10, with every atom free and the cell fixed, the tops by a climbing elastic band. The atom was also dropped into the widest channel, and straight over the potential's best landing, in r²SCAN+rVV10 itself. The path is the lowest over all those hops, which may be joined through copies by symmetry. Hops that looked far lower than the highest weren't climbed. No path was tried on which the atom stays behind in place of one of the sheet's, so a lower route may exist.", "lab_check": "The barriers are unchecked, as we found no measured one for a metal's passage through a known opening. Against related measurements, mostly on supported sheets or bulk crystals, r²SCAN+rVV10 missed two of our marks. Taking a top under the free atom's energy plus 0.3 eV as passable, it gave 4 of 5 reported outcomes (3 of them inferred with DFT's help), but not the only one that was blocked, Au at bilayer silica. For K on graphene it gave a binding 46% (0.46 eV) stronger, and a height just over 7% lower, than those on graphite, against marks of 25% and 7%. It met our marks on 6 bond lengths in graphene's holes (1.2% off on average; 4 are EXAFS fits of N-doped carbon powders) and on adatoms' sites and magnetism (5 of 6 right, but not Co's site).", "known_errors": "The search can miss a lower path or minimum. A second one, with other random starts and twice the effort, moved 5 of 58 random cases' barriers by over 0.1 eV: one down by 0.4 eV (53%), and four up by 8 to 14%. Another learned potential led DFT to a barrier over 0.1 eV lower in 2 of 27 (by 4 to 5%), and to such a deeper minimum in 1 of 28 (by 7% of its binding). Cells about twice as large moved 10 barriers by 0.05 eV on average (1.5% of their mean, but 45% of the smallest), and their binding energies by up to 7%, though the cases that depend most on the k-mesh weren't among them. In 4 cases VASP, on the same structures, differed by up to 0.02 eV in the barrier (at most 8%) and up to 0.13 eV in the binding energy (29% of that one).", "definitions": "A minimum counts if the guest has pulled none of the sheet's atoms from its place and lies within 3.6 Å of the defect's axis, or else only where no other was found. A landing is the lowest such one that an atom dropped from that side relaxed into, which can lie within the sheet, or at which the proposed paths stopped at over 2.9 Å from the middle on that side, if the way from there has the same top. A barrier is the path's top over that landing, so it leaves out the energy to get away again afterwards. The binding energy is the free atom's and the empty sheet's, less that of the deepest minimum that counts, which needn't lie on the path. A height is over the sheet's middle plane, as that lies about the atom. The solid metal is bcc V. An atom is out of its place if it has lost over half of its bonds or, except at a landing, if the guest has taken its site. Such exchanges weren't searched for, and can lie much deeper.", "empty_sheet": {"cell": "Ga32Se31", "unstrained_lattice_constant_A": 3.751, "faces_are_alike": false, "widest_straight_channel_radius_to_the_nuclei_A": 2.03, "cell_moment_muB": {"r²SCAN+rVV10": 0.0, "HSE06+rVV10": 0.0, "rev-vdW-DF2": 0.0, "RPBE": 0.0}, "highest_filled_and_lowest_empty_level_from_the_upper_vacuum_eV": {"r²SCAN+rVV10": [-5.81, -3.96], "HSE06+rVV10": [-6.02, -3.8]}, "about": "This is the lowest form that was found from starts near the plain cut. One whose atoms have hopped to other sites could be lower.", "largest_move_as_the_opening_relaxed_A": 0.32}, "free_atom_moment_muB": {"r²SCAN+rVV10": 5.0, "HSE06+rVV10": 5.0, "rev-vdW-DF2": 5.0, "RPBE": 5.0}, "outcome": "A trap lies on the path, out of which the atom has to climb about 1.9 eV in r²SCAN+rVV10, more than the barrier from above. On the way from below the atom meets a trap, out of which it has to climb about 2.5 eV in r²SCAN+rVV10, more than the barrier from that side. In r²SCAN+rVV10 the cell's moment is 3 μB at the upper landing and 1 at the top, so the barrier assumes that the spin changes freely on the way. In r²SCAN+rVV10 the opening holds the atom 3.3 eV more tightly than the perfect sheet does, so getting away costs more than passing.", "energies": {"barrier_from_above_eV": {"HSE06+rVV10": 1.96, "rev-vdW-DF2": 1.03, "RPBE": 1.16}, "barrier_from_below_eV": {"HSE06+rVV10": 1.08, "rev-vdW-DF2": 0.23, "RPBE": 0.35}, "binding_energy_eV": {"r²SCAN+rVV10": 4.34, "HSE06+rVV10": 3.82, "rev-vdW-DF2": 4.71, "RPBE": 4.03}, "top_over_the_free_atom_eV": {"HSE06+rVV10": -1.01, "rev-vdW-DF2": -2.16, "RPBE": -1.48}, "top_over_the_deepest_minimum_eV": {"HSE06+rVV10": 2.81, "rev-vdW-DF2": 2.55, "RPBE": 2.55}, "deepest_minimum_over_the_solid_metal_eV": {"r²SCAN+rVV10": 0.57}, "deepest_minimum_over_an_adatom_on_the_perfect_sheet_eV": {"r²SCAN+rVV10": -3.27, "HSE06+rVV10": -2.89, "rev-vdW-DF2": -3.35, "RPBE": -3.2}, "top_over_an_adatom_on_the_perfect_sheet_eV": {"HSE06+rVV10": -0.08, "rev-vdW-DF2": -0.8, "RPBE": -0.65}}, "landing_from_above": {"height_A": 2.71, "nearest_neighbours_A": {"Ga": [2.51, 2.53, 2.86], "Se": [2.63, 2.7]}, "guest_hirshfeld_moment_muB": 2.83, "guest_bader_charge_e": 0.87, "largest_move_of_a_sheet_atom_A": 0.45, "cell_moment_muB": {"r²SCAN+rVV10": 3.0, "HSE06+rVV10": 3.0, "rev-vdW-DF2": 3.0, "RPBE": 3.0}, "highest_filled_and_lowest_empty_level_from_the_upper_vacuum_eV": {"r²SCAN+rVV10": [-5.11, -4.22], "HSE06+rVV10": [-5.26, -3.82]}}, "landing_from_below": {"height_A": -3.82, "nearest_neighbours_A": {"Se": [2.45, 2.47, 2.48], "Ga": [2.73]}, "guest_hirshfeld_moment_muB": 2.74, "guest_bader_charge_e": 1.15, "sheet_bonds_opened": ["Ga–Se from 2.50 to 3.27 Å"], "sheet_bonds_made": ["Ga–Ga from 3.21 to 2.49 Å", "Ga–Ga from 3.21 to 2.59 Å"], "largest_move_of_a_sheet_atom_A": 0.82, "cell_moment_muB": {"r²SCAN+rVV10": 3.0, "HSE06+rVV10": 3.0, "rev-vdW-DF2": 3.0, "RPBE": 3.0}, "highest_filled_and_lowest_empty_level_from_the_upper_vacuum_eV": {"r²SCAN+rVV10": [-5.28, -4.63], "HSE06+rVV10": [-5.48, -4.19]}}, "deepest_minimum": {"height_A": 0.08, "nearest_neighbours_A": {"Ga": [2.42, 2.43, 2.43, 2.53, 2.53, 2.54], "Se": [2.7]}, "guest_hirshfeld_moment_muB": 0.99, "guest_bader_charge_e": 0.8, "largest_move_of_a_sheet_atom_A": 0.28, "cell_moment_muB": {"r²SCAN+rVV10": 1.0, "HSE06+rVV10": 1.0, "rev-vdW-DF2": 1.0, "RPBE": 1.0}, "highest_filled_and_lowest_empty_level_from_the_upper_vacuum_eV": {"r²SCAN+rVV10": [-5.44, -4.44], "HSE06+rVV10": [-5.71, -4.11]}}, "top_of_the_path": {"nearest_neighbours_A": {"Se": [2.32, 2.52, 2.58], "Ga": [2.4, 2.45, 2.9]}, "guest_hirshfeld_moment_muB": 1.62, "guest_bader_charge_e": 1.07, "sheet_bonds_opened": ["Ga–Se from 2.46 to 3.48 Å"], "largest_move_of_a_sheet_atom_A": 0.92, "cell_moment_muB": {"r²SCAN+rVV10": 1.0, "HSE06+rVV10": 1.0, "rev-vdW-DF2": 1.0, "RPBE": 1.0}, "highest_filled_and_lowest_empty_level_from_the_upper_vacuum_eV": {"r²SCAN+rVV10": [-5.24, -4.6], "HSE06+rVV10": [-5.39, -4.46]}, "energy_of_bending_the_sheet_alone_eV": 3.16}, "path": {"about": "From above to below, in r²SCAN+rVV10, without the finer mesh. Energies count from the landing from above, and the images' include the smearing's entropy.", "steps": [{"minimum_eV": 0.0, "height_A": 2.71, "nearest_neighbours_A": {"Ga": [2.51, 2.53, 2.86], "Se": [2.63, 2.7]}}, {"hop": "climbed", "top_eV": 0.47, "images_height_A": [2.71, 2.33, 1.81, 1.36, 1.24, 0.94, 0.83], "images_eV": [0.0, 0.23, 0.47, 0.25, 0.22, 0.18, 0.11], "images_cell_moment_muB": [3.0, 3.0, 3.0, 3.0, 3.0, 3.0, 3.0]}, {"minimum_eV": 0.11, "height_A": 0.83, "nearest_neighbours_A": {"Ga": [2.37, 2.37, 2.7, 2.7, 2.75], "Se": [2.74, 2.74]}}, {"hop": "climbed", "top_eV": 0.13, "images_height_A": [0.83, 0.78, 0.69, 0.51, 0.2], "images_eV": [0.11, 0.13, -0.03, -0.11, -0.26], "images_cell_moment_muB": [3.0, 3.0, 3.0, 3.0, 3.0]}, {"minimum_eV": -0.26, "height_A": 0.2, "nearest_neighbours_A": {"Ga": [2.52, 2.53, 2.57, 2.66, 2.68, 2.95], "Se": [2.56, 2.68]}}, {"hop": "climbed", "top_eV": 0.79, "images_height_A": [0.2, 0.03, -0.69, -0.81, -0.83, -0.82, -0.86, -1.1, -1.41], "images_eV": [-0.26, -0.01, 0.37, 0.35, 0.79, 0.37, 0.43, 0.73, 0.78], "images_cell_moment_muB": [3.0, 3.0, 3.0, 3.0, 3.0, 3.0, 3.0, 3.0, 3.0], "its_dips_relaxed": [{"minimum_eV": 0.23, "height_A": -0.01, "nearest_neighbours_A": {"Ga": [2.39, 2.44, 2.53, 2.69, 2.73, 2.79], "Se": [2.6, 2.82]}}]}, {"minimum_eV": 0.78, "height_A": -1.41, "nearest_neighbours_A": {"Se": [2.42, 2.47, 2.79], "Ga": [2.5, 2.52, 2.7, 2.72]}}, {"hop": "climbed", "images_height_A": [-1.41, -0.97, -0.88, -1.33, -2.04, -2.49, -2.89], "images_eV": [0.78, 0.63, 0.38, 0.91, 1.48, 1.14, 0.95], "images_cell_moment_muB": [3.0, 3.0, 3.0, 3.0, 1.0, 1.0, 3.0], "its_dips_relaxed": [{"minimum_eV": -0.26, "height_A": 0.2, "nearest_neighbours_A": {"Ga": [2.52, 2.52, 2.57, 2.66, 2.68], "Se": [2.56, 2.68]}}]}, {"minimum_eV": 0.95, "height_A": -2.89, "nearest_neighbours_A": {"Se": [2.33, 2.6, 2.63], "Ga": [2.51, 2.61]}}, {"hop": "climbed", "top_eV": 1.02, "images_height_A": [-2.89, -2.72, -2.65, -2.69, -2.88, -3.04, -2.89, -2.69], "images_eV": [0.95, 0.91, 0.94, 0.87, 0.92, 1.02, 0.93, 0.87], "images_cell_moment_muB": [3.0, 3.0, 3.0, 3.0, 3.0, 3.0, 3.0, 3.0], "its_dips_relaxed": [{"minimum_eV": 0.87, "height_A": -2.69, "nearest_neighbours_A": {"Se": [2.36, 2.55, 2.57], "Ga": [2.45, 2.62]}}]}, {"minimum_eV": 0.87, "height_A": -2.69, "nearest_neighbours_A": {"Se": [2.36, 2.55, 2.57], "Ga": [2.45, 2.62]}}, {"hop": "climbed", "top_eV": 1.07, "images_height_A": [-2.69, -3.0, -2.73, -2.73, -2.12, -1.45, -1.34, -1.35, -1.33], "images_eV": [0.87, 1.0, 0.88, 1.07, 0.1, -0.38, -0.68, -0.65, -0.98], "images_cell_moment_muB": [3.0, 3.0, 3.0, 3.0, 3.0, 3.0, 3.0, 3.0, 1.0], "its_dips_relaxed": [{"minimum_eV": 0.87, "height_A": -2.69, "nearest_neighbours_A": {"Se": [2.36, 2.55, 2.57], "Ga": [2.46, 2.62]}}]}, {"minimum_eV": -0.98, "height_A": -1.33, "nearest_neighbours_A": {"Se": [2.42, 2.42, 2.45], "Ga": [2.46, 2.73]}}, {"hop": "climbed", "top_eV": 0.96, "images_height_A": [-1.33, -1.34, -1.9, -3.13, -3.44, -3.75, -3.82], "images_eV": [-0.98, -0.64, -0.1, 0.87, 0.93, 0.96, 0.96], "images_cell_moment_muB": [1.0, 3.0, 3.0, 3.0, 3.0, 3.0, 3.0]}, {"minimum_eV": 0.96, "height_A": -3.82, "nearest_neighbours_A": {"Se": [2.45, 2.47, 2.48], "Ga": [2.73]}}], "crosses_this_far_from_the_axis_A": 2.3, "higher_paths_tops_eV": [1.74, 2.02]}, "structures": {"about": "Cartesian positions in Å, from r²SCAN+rVV10, of the guest and of 24 of the sheet's atoms about its way.", "cell": [[15.003, 0.0, 0.0], [-7.501, 12.993, 0.0], [0.0, 0.0, 19.0]], "empty": ["Ga -1.61 0.93 1.16", "Ga -1.81 1.04 -1.29", "Se 0.00 0.00 -2.59", "Se -1.82 3.13 2.33", "Se -1.87 3.25 -2.37", "Ga 0.00 -1.85 1.16", "Ga 0.00 -2.09 -1.29", "Se 1.80 -3.14 2.33", "Se 1.88 -3.25 -2.37", "Ga 1.61 0.93 1.16", "Ga 1.81 1.04 -1.29", "Se 3.62 0.01 2.33", "Se 3.75 -0.01 -2.37", "Ga 0.00 4.33 1.22", "Ga 0.00 4.34 -1.21", "Se 1.82 3.13 2.33", "Se 1.87 3.25 -2.37", "Ga 3.75 -2.16 1.22", "Ga 3.76 -2.17 -1.21", "Ga 3.73 4.29 1.24", "Ga 3.75 4.32 -1.19", "Se -3.62 0.01 2.33", "Se -3.75 -0.01 -2.37", "Se -1.80 -3.14 2.33"], "landing_from_above": ["V 0.02 1.12 2.60", "Ga -1.94 0.68 1.06", "Ga -1.91 1.02 -1.36", "Se 0.01 0.04 -2.54", "Se -1.78 3.02 2.33", "Se -1.88 3.25 -2.39", "Ga -0.04 -1.44 1.33", "Ga 0.00 -1.99 -1.09", "Se 1.80 -3.07 2.35", "Se 1.84 -3.19 -2.26", "Ga 1.92 0.80 1.00", "Ga 1.94 1.06 -1.41", "Se 3.80 0.00 2.36", "Se 3.83 -0.05 -2.51", "Ga 0.03 4.27 1.20", "Ga 0.02 4.29 -1.23", "Se 1.85 3.10 2.36", "Se 1.91 3.29 -2.44", "Ga 3.77 -2.17 1.23", "Ga 3.78 -2.15 -1.21", "Ga 3.79 4.31 1.23", "Ga 3.75 4.33 -1.21", "Se -3.85 -0.02 2.39", "Se -3.82 -0.05 -2.47", "Se -1.83 -3.09 2.36"], "landing_from_below": ["V 1.94 1.10 -3.57", "Ga -1.08 0.31 1.22", "Ga -1.75 1.05 -1.03", "Se 0.09 -0.08 -2.49", "Se -1.86 3.26 2.39", "Se -1.86 3.20 -2.24", "Ga -0.29 -2.05 1.06", "Ga 0.01 -2.43 -1.35", "Se 1.69 -3.10 2.23", "Se 1.94 -3.34 -2.58", "Ga 1.33 1.18 1.63", "Ga 1.85 1.06 -0.84", "Se 3.57 0.07 2.32", "Se 3.83 0.00 -2.41", "Ga -0.07 4.41 1.36", "Ga -0.08 4.39 -1.09", "Se 1.86 3.41 2.52", "Se 1.85 3.27 -2.36", "Ga 3.61 -2.07 1.16", "Ga 3.69 -2.25 -1.27", "Ga 3.71 4.32 1.23", "Ga 3.81 4.33 -1.20", "Se -3.50 -0.02 2.31", "Se -3.63 0.01 -2.29", "Se -1.92 -3.36 2.35"], "deepest_minimum": ["V -0.08 -0.05 -0.09", "Ga -1.65 1.03 1.41", "Ga -1.85 1.15 -1.43", "Se -0.04 -0.02 -2.79", "Se -1.87 3.26 2.44", "Se -1.89 3.34 -2.47", "Ga 0.06 -1.96 1.42", "Ga 0.07 -2.19 -1.44", "Se 1.89 -3.26 2.44", "Se 1.95 -3.31 -2.47", "Ga 1.60 0.93 1.36", "Ga 1.79 1.04 -1.39", "Se 3.69 0.01 2.36", "Se 3.77 -0.01 -2.38", "Ga -0.01 4.31 1.23", "Ga -0.01 4.33 -1.21", "Se 1.85 3.20 2.37", "Se 1.87 3.27 -2.39", "Ga 3.72 -2.17 1.23", "Ga 3.74 -2.18 -1.21", "Ga 3.74 4.30 1.23", "Ga 3.75 4.32 -1.20", "Se -3.72 0.03 2.38", "Se -3.79 0.01 -2.39", "Se -1.84 -3.24 2.39"], "top_of_the_path": ["V 0.46 2.42 -2.13", "Ga -1.45 0.73 1.24", "Ga -1.85 0.94 -1.18", "Se -0.03 -0.05 -2.69", "Se -1.85 3.01 2.47", "Se -1.95 3.16 -2.34", "Ga -0.18 -1.82 1.20", "Ga 0.01 -2.09 -1.25", "Se 1.72 -3.06 2.32", "Se 1.87 -3.27 -2.38", "Ga 1.38 1.27 0.94", "Ga 2.24 0.92 -1.55", "Se 3.47 0.16 2.03", "Se 4.03 -0.20 -2.53", "Ga -0.16 4.50 1.53", "Ga -0.06 4.46 -0.86", "Se 1.82 3.28 2.34", "Se 2.29 3.36 -3.18", "Ga 3.65 -2.11 1.17", "Ga 3.80 -2.29 -1.23", "Ga 3.65 4.29 1.05", "Ga 3.74 4.27 -1.42", "Se -3.66 -0.02 2.38", "Se -3.74 -0.06 -2.35", "Se -1.89 -3.21 2.37"]}, "run_times": ["relaxation with r²SCAN+rVV10 in our DFT code (4 atoms): 10 s on 8 vCPUs (AMD EPYC).", "starting structures, relaxed by the learned potential PET-MAD-S 1.6 (63 atoms): 33 s on 4 vCPUs (AMD EPYC).", "r²SCAN+rVV10 relaxations in our DFT code, with searches for lower electronic states, 40 runs (63 to 64 atoms): 45 to 1,201 s each on 16 vCPUs (AMD EPYC, AMD EPYC 9755, Intel Xeon).", "a search for resting places and paths, by the learned potential PET-MAD-S 1.6 (64 atoms): 1,400 s on 8 vCPUs (AMD EPYC).", "r²SCAN+rVV10 climbing elastic band in our DFT code, with a search for lower electronic states at its top, 13 runs (64 atoms): 1,021 to 8,345 s each on 16 vCPUs (AMD EPYC, AMD EPYC 9755, Intel Xeon).", "single points in our DFT code, with searches for lower electronic states, by r²SCAN+rVV10, rev-vdW-DF2, RPBE, 6 runs (1 to 64 atoms): 73 to 1,485 s each on 16 vCPUs (AMD EPYC, AMD EPYC 9755, Intel Xeon).", "HSE06+rVV10 single point in our DFT code, started from r²SCAN+rVV10's, with searches for lower electronic states, 4 runs (64 atoms): 35 to 44 s each on one H100.", "single points in our DFT code, with searches for lower electronic states, by r²SCAN+rVV10 (63 atoms): 96 s on 16 vCPUs (AMD EPYC 9755).", "HSE06+rVV10 single point in our DFT code, started from r²SCAN+rVV10's, with searches for lower electronic states, 2 runs (1 to 63 atoms): 24 to 31 s each on one H200.", "r²SCAN+rVV10 relaxation of the solid metal in our DFT code (1 atoms): 11 s on 8 vCPUs (AMD EPYC)."]}